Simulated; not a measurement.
{"formula": "Ca3Mg3Zn2", "space_group": "P-62m", "property": "electric field gradients and quadrupole couplings", "method": {"name": "r²SCAN", "program": "dft", "known_error": "In our tests on 74 crystals, 83 quadrupole couplings of various elements lay typically 10% from the measured ones, and within 25% four times in five, though small ones can be far off."}, "notes": ["The gradients are for atoms at rest. Vzz is the tensor's principal value of largest size. A coupling is the size of eQVzz/h, for the isotope's tabulated quadrupole moment Q (Stone, IAEA, INDC(NDS)-0833, 2021)."], "caution": "Some of these results are doubtful; see the notes after them.", "structure": {"cell": {"a": 7.829, "c": 4.051}, "sites": [["Ca", "3f", 0.4117, 0, 0], ["Mg", "3g", 0.7637, 0, 0.5], ["Zn", "2d", "1/3", "2/3", 0.5]], "relaxed_in": "r²SCAN", "starting_structure": "a calculated one from the Alexandria database"}, "values": {"sites": {"Ca": {"Vzz_1e21_V_per_m2": 1.75, "asymmetry": 0.16, "isotope": "43Ca", "quadrupole_coupling_size_MHz": 1.72, "highest_NQR_line_MHz": 0.369}, "Mg": {"Vzz_1e21_V_per_m2": 1.46, "asymmetry": 0.41, "isotope": "25Mg", "quadrupole_coupling_size_MHz": 7.04, "highest_NQR_line_MHz": 2.05}, "Zn": {"Vzz_1e21_V_per_m2": 2.79, "asymmetry": 0.0, "Vzz_axis": "along c", "isotope": "67Zn", "quadrupole_coupling_size_MHz": 8.23, "highest_NQR_line_MHz": 2.47}}}, "ground_state": {"method": "r²SCAN", "program": "dft", "energy_above_hull_meV_per_atom": 76, "magnetic_order": "none"}, "notes_on_the_results": {"notes": ["At Ca and Mg, a coarser mesh of k-points may change the gradient by up to a quarter, or by 0.04 × 10²¹ V/m² where it is small."]}, "run_times": {"this_property": ["r²SCAN single point with electric field gradients (8 atoms, 2,420 k-points): 18 s on 16 vCPUs (AMD EPYC).", "r²SCAN single point with electric field gradients (8 atoms, 1,024 k-points): 31 s on 4 vCPUs (AMD EPYC).", "Together these used 6.9 vCPU-minutes."]}}